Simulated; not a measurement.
{"stack_from_the_bottom_up": "W(001) | about 15 O atoms per nm² | W(001)", "subject": "The electrical resistance and the adhesion of a join that holds foreign atoms, such as an etch, a precursor or the air leaves, as at the floor of a via in a chip's wiring.", "series": ["Conductors on both sides of about 15 O atoms per nm² (what changes is the conductor)", "O between two crystals of W(001) (what changes is its amount)"], "method": {"structure": "Plane-wave PAW r²SCAN in our DFT code, at 0 K, with a smooth cutoff centred on 540 eV and no spin–orbit coupling. The slab has 93 atoms and 60 Å², with vacuum beyond it and a dipole correction. Its crystals share one plane lattice, at which each bulk was relaxed along the normal. Each lead's outer planes keep that bulk's spacing, and the upper ones move as one block. The rest was relaxed with 12 k-points in the plane and 0.2 eV of Gaussian smearing, without spin.", "search": "The learned potentials PET-MAD-XS and PET-MAD proposed forms, in 765 relaxations and short anneals. Those varied each crystal's translation and twin, the foreign atoms' places, and the number of each lead's atoms at its face (by whole formula units), which come from or go to its bulk. 2 of 4 independent searches ended within 0.01 J/m² of PET-MAD's lowest. r²SCAN relaxed 13 forms, and the lowest that kept both leads' crystals whole is given. The faces, their orientation and the repeat were chosen, and the foreign atoms were kept at the join and from forming a gas's molecules, so their loss wasn't tried.", "resistance": "Landauer transmission at zero bias between two semi-infinite perfect crystals, from plane-wave PAW DFT in our DFT code, in r²SCAN, PBEsol, LAK (the meta-GGA of Lebeda, Aschebrock and Kümmel) and PBEsol+SOC (with spin–orbit coupling), all on one structure. The junction's potential comes from a slab of 165 atoms, with about 15 Å or more of each crystal, k-points that span 38 Å or more, a Gaussian smearing of 0.1 eV and no search for lower electronic states. Each crystal's potential comes from a bulk run of its own. The plane waves fade out smoothly around 540 eV in r²SCAN, 510 eV in PBEsol, 570 eV in LAK and 510 eV in PBEsol+SOC. The conductance per area, G, is averaged over the electrons' energies at 300 K, with the atoms at rest, and is summed over 86 inequivalent k-points in r²SCAN, on a fixed mesh of 14×12. With G₁ and G₂ the perfect crystals' ballistic conductances, the specific resistance is 1/G − (1/G₁ + 1/G₂)/2, a formula that takes the arriving electrons' directions to be randomised. 1 fΩ m² is 10⁻¹⁵ Ω m².", "adhesion": "The work of separation is the least that was found for a cut at the join, with the foreign atoms free to take any place on either face, so a fast crack may need more. The leads' atoms only relax after each such move, though that can rebuild a face. None comes from or goes to the bulk on parting, so the faces keep any vacancies of the join. The potentials relaxed 1,008 partings, and r²SCAN their best 6. Those came from two independent searches, whose works agreed within 0.01 J/m². They tried other places for the foreign atoms only in cuts that ran among them or within about a plane of the nearest, though then from any depth, and only relaxed the other cuts. Each half keeps the stack's plane lattice, and was shaken and relaxed by r²SCAN, with no other search for reconstructions. The energies are single points with 30 k-points and 0.15 eV of smearing, extrapolated to none, each with a search for lower electronic states, which tries other magnetic orders in r²SCAN only. PBEsol and RPBE use r²SCAN's structures, scaled evenly to their own mean volume of the two leads."}, "checks_and_errors": {"resistance": "This method missed its lab check. On sharp joins of 27 pairs of elemental metals, the main method differed from the resistances measured in cold, mostly sputtered multilayers by a factor of 1.8 on average, with 16 too high, and several off by over threefold. A magnet counted by a quarter of the sum of its two spins' resistances. Without the 4 pairs that mix most in those samples the mean factor was 1.6. Where two pairs' measurements differ by over 75%, it ordered them rightly 83% of the time. Through a layer of h-BN it was many orders of magnitude under the one measurement, whose transferred sheet may not have been in clean contact. We found no usable measurement for a conducting liner, a residue or a compound's join. As a second code, SIESTA with TBtrans repeated 88 of our smaller junctions in PBEsol, on the same structures and by the same formula. Of those, 53 had a liner or residue, and 81 were drawn at random. It gave no result on 2 more. It hadn't finished 2 more. Our DFT code's whole resistance differed from SIESTA's by a median 1.9%, and by at most 17%.", "adhesion": "Works of adhesion missed our lab check, on 12 similar pairs, nearly all with Cu. Clean cells at 0 K differed from the measurements, most of which were made hot, by 99% of their size on average (10 too high).", "our_tests_of_these_stacks": "In 12 stacks, longer leads with refined k-points moved the resistance by under 4%, but by 9% through graphene. In eight, denser k-points moved the work by under 1%. The structure is far less sure. Nearly tied forms have differed twofold in resistance. In ten such joins a repeat of 1.6 to 2 times the area, with nearly the same amount, changed the resistance by a median 11% and by up to 33%. It changed the work by a median 11% and by up to 43%, except that the weakest join's doubled. Those changes include any misses of the searches. In 12 drawn at random, a search of twice the effort from another seed ended over 0.01 J/m² lower twice and higher twice, by up to 0.09 J/m² (about 4% of a typical work). ", "limits": "A join with foreign atoms is in the lowest form that was found with the conductors' faces free to rearrange, and not as a process would leave it. Leads of one conductor are aligned or twinned, so their clean join has no ordinary grain boundary and little or no resistance, whereas two conductors' has its own. The repeat is too small for wide islands. Semilocal functionals can make an oxide or a halide conduct too well."}, "layers_in_r²SCAN": {"lower W": {"crystal": "bcc", "surface_cells": 6, "principal_strains_in_the_plane_percent": [0.0, 0.0], "strain_along_the_normal_percent": 0.0}, "O": {"atoms": {"O": 9}, "atoms_per_nm2": 14.9, "range_of_their_heights_A": 0.04}, "upper W": {"crystal": "bcc", "surface_cells": 6, "principal_strains_in_the_plane_percent": [0.0, 0.0], "strain_along_the_normal_percent": 0.0, "least_angle_between_its_closest_rows_and_those_of_the_crystal_below_deg": 0}, "the_conductor's_atoms_at_the_join_beyond_two_perfect_faces": 0}, "resistance": {"by_method": {"r²SCAN": {"specific_resistance_fOhm_m2": 3.94, "conductance_per_fOhm_m2": 0.1974, "perfect_crystal's_ballistic_conductance_per_fOhm_m2": 0.886, "percent_of_channels_reflected": 77.7, "change_in_the_resistance_on_every_other_k_point_percent": -1.7}, "PBEsol": {"specific_resistance_fOhm_m2": 3.5, "conductance_per_fOhm_m2": 0.2201, "perfect_crystal's_ballistic_conductance_per_fOhm_m2": 0.958, "percent_of_channels_reflected": 77.0, "change_in_the_resistance_on_every_other_k_point_percent": -3.0}, "LAK": {"specific_resistance_fOhm_m2": 4.28, "conductance_per_fOhm_m2": 0.1797, "perfect_crystal's_ballistic_conductance_per_fOhm_m2": 0.775, "percent_of_channels_reflected": 76.8, "change_in_the_resistance_on_every_other_k_point_percent": -2.9}, "PBEsol+SOC": {"specific_resistance_fOhm_m2": 4.05, "conductance_per_fOhm_m2": 0.1899, "perfect_crystal's_ballistic_conductance_per_fOhm_m2": 0.819, "percent_of_channels_reflected": 76.8, "change_in_the_resistance_on_every_other_k_point_percent": 0.5}}, "range_across_methods_as_percent_of_their_mean": 19.7, "what_it_adds_to_a_via_of_10_by_10_nm_in_r²SCAN_ohm": 39.4}, "adhesion": {"the weakest cut": {"work_of_separation_J_m2": {"r²SCAN": 2.79, "PBEsol": 2.81, "RPBE": 1.57}, "O_atoms_on_each_half": {"lower": 4, "upper": 5}, "outer_layers_of_each_relaxed_half_ending_at_its_face": {"lower": "6 W / 6 W / 4 O", "upper": "6 W / 6 W + 1 O / 4 O"}, "work_functions_of_the_parted_faces_in_r²SCAN_eV": {"lower half": 5.2, "upper half": 5.05}}}, "with_copper_for_comparison": {"Cu(111) | about 15 O atoms per nm² | Cu(111)": {"specific_resistance_fOhm_m2": {"r²SCAN": 2.24, "PBEsol": 2.09, "LAK": 2.35}, "work_of_separation_J_m2": {"r²SCAN": 0.81, "PBEsol": 0.86}, "notes": ["On parting, 12 Cu of the leads moved by over 1 Å (up to 3.9), and the work includes whatever that rebuilding gains."]}}, "bonds_and_charges_in_r²SCAN": {"O": {"its_atoms": {"O": {"atoms": 9, "mean_bader_charge_e": -1.22, "mean_hirshfeld_moment_muB": 0.0}}, "their_neighbours": {"O-O": {"shortest_A": 2.42}, "O-W": {"shortest_A": 2.01, "within_2.53_A": {"for_each_atom": 4.0, "mean_A": 2.13}}}, "the_leads'_atoms_that_it_touches_beyond_that_range": {"W": {"atoms": 12, "mean_bader_charge_e": 0.96, "mean_hirshfeld_moment_muB": 0.0}}}, "the leads' deeper relaxed planes": {"lower W": {"W": {"atoms": 18, "mean_bader_charge_e": -0.01, "mean_hirshfeld_moment_muB": -0.01}}, "upper W": {"W": {"atoms": 18, "mean_bader_charge_e": -0.02, "mean_hirshfeld_moment_muB": -0.01}}}, "net_bader_charge_e_per_nm2": {"O": -18.2}}, "notes": ["From the bottom up, the repeat's layers of atoms around the O are 6 W / 6 W / 9 O / 6 W / 6 W, with 1.6, 1.4, 1.4 and 1.6 Å between their mean heights. One plane there is crossed by no bond of under 3.16 Å between the leads' atoms.", "r²SCAN found moments of up to 0.8 μB in the stack, 0.9 μB in the lower half and 0.8 μB in the upper half, counting the slab's far faces. The other methods' single points lost them, so those moments may be an artefact of r²SCAN."], "structure": {"about": "The relaxed slab. Its first 18 atoms and its next 18 are perfect crystal, which the lower and the upper lead continue.", "cell_A": [[7.0861, 0.0, 0.0], [2.8344, 8.5033, 0.0], [0.0, 0.0, 36.0]], "atoms_A": [["W", 3.543, 3.543, 9.669], ["W", 6.377, 4.96, 9.669], ["W", 2.126, 6.377, 9.669], ["W", 4.96, 7.795, 9.669], ["W", 4.96, 0.709, 9.669], ["W", 0.709, 2.126, 9.669], ["W", 1.417, 4.252, 8.084], ["W", 4.252, 5.669, 8.084], ["W", 7.086, 7.086, 8.084], ["W", 0.0, 0.0, 8.084], ["W", 2.834, 1.417, 8.084], ["W", 5.669, 2.834, 8.084], ["W", 6.377, 4.96, 6.5], ["W", 2.126, 6.377, 6.5], ["W", 4.96, 7.795, 6.5], ["W", 4.96, 0.709, 6.5], ["W", 0.709, 2.126, 6.5], ["W", 3.543, 3.543, 6.5], ["W", 5.669, 2.834, 25.146], ["W", 1.418, 4.252, 25.146], ["W", 4.252, 5.669, 25.146], ["W", 7.086, 7.086, 25.146], ["W", 0.0, 0.0, 25.146], ["W", 2.835, 1.417, 25.146], ["W", 0.709, 2.126, 26.731], ["W", 3.543, 3.543, 26.731], ["W", 6.378, 4.96, 26.731], ["W", 2.126, 6.377, 26.731], ["W", 4.961, 7.795, 26.731], ["W", 4.961, 0.709, 26.731], ["W", 2.835, 1.417, 28.315], ["W", 5.669, 2.834, 28.315], ["W", 1.418, 4.252, 28.315], ["W", 4.252, 5.669, 28.315], ["W", 7.086, 7.086, 28.315], ["W", 0.0, 0.0, 28.315], ["W", 4.884, 0.673, 16.001], ["W", 0.785, 2.162, 16.001], ["W", 3.467, 3.507, 16.001], ["W", 6.453, 4.996, 16.001], ["W", 9.136, 6.342, 16.001], ["W", 5.036, 7.83, 16.001], ["W", 2.834, 1.417, 14.367], ["W", 5.669, 2.834, 14.395], ["W", 1.417, 4.252, 14.367], ["W", 4.252, 5.669, 14.395], ["W", 7.086, 7.086, 14.367], ["W", 0.0, 0.0, 14.395], ["W", 0.706, 2.124, 12.822], ["W", 3.546, 3.545, 12.822], ["W", 6.374, 4.959, 12.822], ["W", 2.129, 6.379, 12.822], ["W", 4.957, 7.793, 12.822], ["W", 4.963, 0.71, 12.822], ["W", 5.669, 2.834, 11.246], ["W", 1.417, 4.252, 11.241], ["W", 4.252, 5.669, 11.246], ["W", 7.086, 7.086, 11.241], ["W", 0.0, 0.0, 11.246], ["W", 2.834, 1.417, 11.241], ["W", 4.252, 5.669, 18.754], ["W", 7.086, 7.086, 18.879], ["W", 0.0, 0.0, 18.754], ["W", 2.834, 1.417, 18.879], ["W", 5.669, 2.834, 18.754], ["W", 1.417, 4.252, 18.879], ["W", 6.374, 4.959, 20.417], ["W", 2.129, 6.379, 20.417], ["W", 4.957, 7.793, 20.417], ["W", 4.963, 0.71, 20.417], ["W", 0.706, 2.124, 20.417], ["W", 3.546, 3.545, 20.417], ["W", 1.417, 4.252, 22.009], ["W", 4.252, 5.669, 21.989], ["W", 7.086, 7.086, 22.009], ["W", 0.0, 0.0, 21.989], ["W", 2.835, 1.417, 22.009], ["W", 5.669, 2.834, 21.989], ["W", 3.544, 3.543, 23.568], ["W", 6.377, 4.96, 23.568], ["W", 2.127, 6.378, 23.568], ["W", 4.96, 7.795, 23.568], ["W", 4.961, 0.709, 23.568], ["W", 0.708, 2.126, 23.568], ["O", 1.632, 0.816, 17.391], ["O", 2.619, 4.853, 17.391], ["O", 8.288, 7.687, 17.391], ["O", 4.036, 2.018, 17.391], ["O", 7.301, 3.651, 17.391], ["O", 5.884, 6.485, 17.391], ["O", 4.96, 4.252, 17.351], ["O", 3.543, 7.086, 17.351], ["O", 6.377, 1.417, 17.351]]}, "run_times": ["r²SCAN relaxation of a bulk crystal, in our DFT code (1 atoms): 17 s on 16 vCPUs (Intel Xeon).", "r²SCAN relaxation of the bulk crystals on their common plane lattice, in our DFT code (1 atoms): 13 s on 16 vCPUs (Intel Xeon 6975P-C).", "search for the stack's forms with the learned potentials PET-MAD-XS and PET-MAD, 4 runs (93 atoms): 1,115 to 1,511 s each on 16 vCPUs (AMD EPYC, Intel Xeon).", "r²SCAN relaxation of the stack, in our DFT code, 13 runs (92 to 95 atoms): 475 to 1,320 s each on 16 vCPUs (AMD EPYC, Intel Xeon).", "r²SCAN single point of a strained bulk crystal, in our DFT code (1 atoms): 24 s on 16 vCPUs (Intel Xeon).", "r²SCAN single point, in our DFT code, in which at least one calculation stopped for want of memory: 861 s on 16 vCPUs (Intel Xeon).", "r²SCAN single point, in our DFT code (93 atoms): 334 s on one H100.", "search for the weakest cut with the learned potentials PET-MAD-XS and PET-MAD, 2 runs (93 atoms): 320 to 425 s each on 16 vCPUs (AMD EPYC).", "r²SCAN relaxation of one of the parted halves, in our DFT code, 12 runs (45 to 48 atoms): 99 to 310 s each on 16 vCPUs (AMD EPYC, Intel Xeon).", "r²SCAN single point, in our DFT code, 2 runs (46 to 47 atoms): 5,388 to 6,554 s each on 16 vCPUs (Intel Xeon).", "PBEsol relaxation of a bulk crystal, in our DFT code (1 atoms): 8 s on 16 vCPUs (AMD EPYC).", "PBEsol single point, in our DFT code, 2 runs (46 to 47 atoms): 144 to 285 s each on 16 vCPUs (AMD EPYC).", "RPBE relaxation of a bulk crystal, in our DFT code (1 atoms): 27 s on 16 vCPUs (Intel Xeon).", "RPBE single point, in our DFT code, 2 runs (46 to 47 atoms): 225 to 410 s each on 16 vCPUs (AMD EPYC, Intel Xeon).", "PBEsol single point, in our DFT code (93 atoms): 445 s on 32 vCPUs (Intel Xeon).", "RPBE single point, in our DFT code (93 atoms): 943 s on 32 vCPUs (Intel Xeon).", "r²SCAN transmission in our DFT code (165 atoms): 99 s on one H100.", "PBEsol transmission in our DFT code (165 atoms): 91 s on one H100.", "LAK transmission in our DFT code (165 atoms): 160 s on one H100.", "PBEsol+SOC transmission in our DFT code (165 atoms): 681 s on one H100."]}